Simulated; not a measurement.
{"formula": "CaLa3VO8", "space_group": "Cmcm", "property": "large polarons", "method": {"name": "r²SCAN, by Fröhlich's model and Feynman's solution of it, from the band masses, the Born charges and the vibrations at Γ", "program": "dft", "known_error": "In our tests on six simple semiconductors and halides, the electrons' coupling lay within 20% of the value that follows from measurements in five (listed by Devreese, arXiv:cond-mat/0004497) and was half of it in CuCl (whose measured phonon we took from memory), and holes, edges of d or f bands and compounds of Pb, Bi or Po weren't tested."}, "notes": ["Masses are in electron masses, at the polar phonons' energy from each band edge, and α is the Fröhlich coupling. The model leaves out short-range forces, which can trap a carrier whatever its α.", "Here k is in the reciprocal vectors of the cell that is given.", "The remaining notes are on the crystal's structure and ground state.", "In our tests on thirteen oxides of pentavalent V, the gap in r²SCAN was from 13% narrower than the measured one to 30% wider, and more often wider."], "caution": "Some of these results are doubtful; see the notes after them.", "structure": {"cell": {"a": 5.937, "b": 18.088, "c": 7.614}, "sites": [["Ca", "4c", 0, 0.2139, 0.25], ["La", "4c", 0, 0.0158, 0.25], ["La", "8f", 0, 0.3954, 0.5136], ["V", "4c", 0, 0.8028, 0.25], ["O", "8e", 0.2573, 0, 0], ["O", "8f", 0, 0.2485, 0.5626], ["O", "8g", 0.2439, 0.8554, 0.25], ["O", "8g", 0.2453, 0.1221, 0.25]], "relaxed_in": "r²SCAN", "starting_structure": "a guess, made by putting other elements into another crystal's structure, and relaxing or resizing it with learned potentials"}, "values": {"electron_frohlich_coupling": null, "electron_polaron_binding_meV": null, "electron_polaron_mass_m_e": null, "hole_frohlich_coupling": null, "hole_polaron_binding_meV": null, "hole_polaron_mass_m_e": null, "mean_longitudinal_polar_phonon_meV": null}, "ground_state": {"method": "r²SCAN", "program": "dft", "energy_above_hull_meV_per_atom": 0, "magnetic_order": "none"}, "notes_on_the_results": {"notes": ["A vibration at Γ is imaginary, at 84i cm⁻¹, so the crystal would distort. That vibration's kinetic energy is 85% O and 11% La.", "ε∞ is 3.95. What follows is for the undistorted crystal, and leaves out any vibration that stays imaginary with the long wave's own field. By the others, 1/ε∞ − 1/ε₀, as a mean over directions, is 0.189. The longitudinal polar modes that screen most lie between 20 and 106 meV. One mean stands for them only roughly. Of all this, only ε∞ counts as a value.", "Electrons, at Γ: the conductivity mass is 4.5, and α uses ⟨√m⟩² = 5.8, over 2 bands. Summed over the polar modes, α is 7.54, and with a mean phonon of 54 meV the length √(ħ/2mω) is 3.5 Å. The polaron is bound by 481 meV, and its mass is 360. With the band's anisotropy, the coupling is taken to add to the polaron's mass as α = 9.44 would in a round band. The bands' mixing, which is left out, would make the polaron heavier. By direction and band, the masses run from about 2.4 to 33 or more, so one mass stands for them only roughly. The polaron's binding and mass are unsure, since so strongly coupled a carrier may well trap itself and hop, which a large polaron's model doesn't describe. None of these numbers for the electrons counts as a value, since the crystal would distort.", "Holes, at a point near k = (0, 1, 0.23): the conductivity mass is 2.1, and α uses ⟨√m⟩² = 4.0. Summed over the polar modes, α is 6.21, and with a mean phonon of 54 meV the length √(ħ/2mω) is 4.2 Å. The polaron is bound by 377 meV, and its mass is 130. With the band's anisotropy, the coupling is taken to add to the polaron's mass as α = 9.05 would in a round band. By direction and band, the masses run from about 0.99 to 22 or more, so one mass stands for them only roughly. The polaron's binding and mass are unsure, since so strongly coupled a carrier may well trap itself and hop, which a large polaron's model doesn't describe. None of these numbers for the holes counts as a value, since the crystal would distort."]}, "run_times": {"this_property": ["r²SCAN DFPT Γ-point phonons, permittivity and Born charges with their ground state (26 atoms, 48 k-points, further k-points of its own for the field's response): 49 s on 16 vCPUs (AMD EPYC).", "r²SCAN single point with band energies, 2 runs (26 atoms, 24 k-points): 16 s (bands at 56 k-points) and 19 s (bands at 106 k-points) on 16 vCPUs (Intel Xeon).", "r²SCAN single point with band energies (26 atoms, 24 k-points, bands at 1 k-point): 25 s on 4 vCPUs (Intel Xeon).", "Together these used 24 vCPU-minutes."]}}